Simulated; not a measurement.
{"step": "Ti(NH2)I4* → Ti(NH)I4* + H*", "face": "TiN(100)", "about": "Part of a network of reactions for the thermal atomic layer deposition of TiN on itself. The slab was cut from the crystal at rev-vdW-DF2's lattice (a = 4.230 Å), and is 6.4 Å thick, with its lowest 50% of atoms held and N and Ti outermost. In rev-vdW-DF2 it had the lowest surface energy of 6 endings with the film's own formula, of 6 low-index faces that aren't polar, each in its smallest cell. In rev-vdW-DF2's tests of this slab with Cl, CO and an adatom, a finer k-mesh than the energies' moved an energy of adsorption by up to 0.03 eV (1.4%), a wider cell (where the site was the same) by 0.010 eV (0.5%), and more held layers by 0.12 eV (6.2%), where the percentages are of those energies' mean size. Its low work function can bring the program's warning of density in the vacuum, but 7.5 Å more vacuum moved the energies of NH₃, NH₂ and Br by under 0.001 eV (0.1% of their binding). Vibrations are taken on a rigid slab, so by the reduced mass the stretch of a bond to one of its N, other than H's, can be a quarter or more too low.", "method": "Plane-wave PAW DFT in our DFT code. rev-vdW-DF2 made the structures and vibrations, from starts that learned potentials proposed, and r²SCAN+rVV10, optB88-vdW and RPBE are single points on those structures. optB88-vdW is close kin to rev-vdW-DF2, so their agreement shows little, and RPBE has no dispersion, so it binds large fragments too weakly. A star marks what is adsorbed. Each fragment is alone in its cell on a clean face, where a film that grows is crowded and rough. Energies are electronic, with no zero-point energy unless they say so. The slab is Ti48N48, with its lowest 48 atoms held, in a cell of 1.07 nm² by 25 Å, with a dipole correction. Its k-mesh is 2×2 shifted for structures and 3×3 for energies, which are extrapolated from a Gaussian smearing of 0.2 eV. Each energy had a search for lower electronic states. rev-vdW-DF2's also tested for a magnet, and the other methods have spin only where it found one. Wavenumbers are with the slab held still, so by the reduced mass the stretch of a bond to one of its atoms is too low, by up to about half where that atom is much the lighter. Reactants and products are each at their lowest found, and apart, from runs that aren't among those timed here. Atoms count as bonded within 1.22 times the sum of their covalent radii plus 0.1 Å, and hollows of different stacking aren't told apart.", "search": "The learned potential PET-MAD began 18 scans and 40 guesses with the bonds half made, and refined the lowest, which it also tried at 24 other places. Another learned potential climbed from 32 copies of the lowest tops. DFT tried 1 of the lowest paths, and a lower one may exist. Moves between sites and conformers are taken to be faster than the step. One calculator jumped between all these structures, which is the likely cause of any warning on its trajectory's energy.", "known_errors": ["Against 15 barriers of small molecules on Ru, Rh, Ir and NiAl, derived from measurements (three are those of functionals that match molecular beams, one of them RPBE), the mean absolute error was 0.41 eV (46% of the mean size) in rev-vdW-DF2, 0.50 (55%) in r²SCAN+rVV10, 0.35 (39%) in optB88-vdW and 0.16 (18%) in RPBE. On average rev-vdW-DF2 put the 7 from the gas 0.56 eV (77%) too low, the 5 splittings on the surface 0.29 eV (31%) too low and the 3 recombinations 0.28 eV (22%) too high. In rev-vdW-DF2, 29 differences between them of over 0.2 eV (0.87 on average) were 58% off, and 86% had the right sign. So rev-vdW-DF2 missed our pass mark (0.2 eV and 25%, with differences under 50% off and 85% right in sign). RPBE met it. Trends between faces are barely tested. No measured case had a halogen, a precursor or a large ligand, or was on Mo or a silicide.", "In all 26 whole reactions that were checked against tabulated enthalpies (of metal halides, carbonyls and RuO₄), all four methods put the way from the gaseous precursor to the film too far uphill, by a mean 1.6 to 1.9 eV a molecule (47% to 57% of the mean size). Their spread doesn't show this error, and how it's shared among the steps is unknown.", "A random 162 steps were searched again on PET-MAD alone, about three times as hard and from another seed. In rev-vdW-DF2 its top was over 0.1 eV lower (about 14% of a typical barrier) in 24, and that much higher in 11. Only 10 of the lower ones were converged saddles that lead to the products, and those were at most 0.5 eV lower.", "As a test of the program alone, VASP made r²SCAN+rVV10 single points on the same structures for 1099 steps of smaller fragments without spin. Its barriers differed from our DFT code's by a mean 0.004 eV (0.6% of their mean size), and by at most 0.03."], "outcome": "The top is a saddle that was converged on DFT's forces, with a negative curvature along its mode. DFT relaxations from its two sides gave the structures before and after it. Those could stop at 0.05 eV/Å, so either may be a shelf and no true minimum.", "top_above_the_reactants_eV": {"rev-vdW-DF2": 1.2, "r²SCAN+rVV10": 1.24, "optB88-vdW": 1.26, "RPBE": 1.29, "range": "0.09 eV, 7% of their mean size (0.06 eV without RPBE)"}, "reaction_energy_eV": {"rev-vdW-DF2": 0.75, "r²SCAN+rVV10": 0.6, "optB88-vdW": 0.64, "RPBE": 0.67, "range": "0.15 eV, 23% of their mean size (0.15 eV without RPBE)", "signs": "agree"}, "rates": {"about": "By transition-state theory, at kT/h over the highest in free energy of the top and the two sides, with no tunnelling, diffusion or count of equivalent paths. Where two fragments meet, a constant is per site, and is to be multiplied by both coverages. The adsorbate's atoms vibrate harmonically on a rigid slab, with imaginary modes and those under 50 cm⁻¹ raised to that, which understates the entropy of what is loosely bound.", "°C": [200, 300, 400], "forward": {"rev-vdW-DF2_zero_point_change_to_the_top_eV": -0.15, "rev-vdW-DF2_prefactor_over_the_top_at_300_°C_per_s": "4.9e+12", "log10_rate_constant_per_s": {"rev-vdW-DF2": [1.5, 3.5, 4.9], "r²SCAN+rVV10": [1.1, 3.1, 4.6], "optB88-vdW": [0.9, 3.0, 4.5], "RPBE": [0.6, 2.7, 4.3], "range": [0.9, 0.8, 0.6], "range_without_RPBE": [0.6, 0.5, 0.4]}}, "backward": {"rev-vdW-DF2_zero_point_change_to_the_top_eV": 0.02, "rev-vdW-DF2_prefactor_over_the_top_at_300_°C_per_s": "3.3e+12", "log10_rate_constant_per_s": {"rev-vdW-DF2": [7.5, 8.4, 9.0], "r²SCAN+rVV10": [5.4, 6.7, 7.5], "optB88-vdW": [5.6, 6.8, 7.7], "RPBE": [5.7, 6.9, 7.7], "range": [2.1, 1.7, 1.5], "range_without_RPBE": [2.1, 1.7, 1.5]}}}, "in_rev-vdW-DF2": {"apart": {"Ti(NH2)I4*": "Ti to 1 N and 4 Ti; I to 1 Ti (×3); N to 1 Ti", "Ti(NH)I4*": "Ti to 1 N and 3 Ti; I to 1 Ti (×3); N to 1 Ti", "H*": "H to 1 Ti"}, "along_the_path": {"before": {"eV_against_the_top_on_the_structures_mesh": -1.2, "parting_N6–H8_Å": 1.03, "bonded": "Ti to 1 N and 4 Ti; I to 1 Ti (×3); N to 1 Ti"}, "top": {"eV_against_the_top_on_the_structures_mesh": 0.0, "parting_N6–H8_Å": 1.4, "bonded": "Ti to 1 N and 4 Ti; I to 1 Ti (×3); N to 1 Ti; H to 1 N and 1 Ti"}, "after": {"eV_against_the_top_on_the_structures_mesh": -0.29, "parting_N6–H8_Å": 2.18, "bonded": "Ti to 1 N and 4 Ti; I to 1 Ti (×3); N to 1 Ti; H to 1 N"}}, "at_the_top": {"bonds_to_the_slab_Å": {"Ti1–N(s)": [2.18], "Ti1–Ti(s)": [3.03, 3.19, 3.28, 3.36], "I2–Ti(s)": [2.84], "I4–Ti(s)": [2.81], "I5–Ti(s)": [2.84], "N6–Ti(s)": [2.06], "H8–N(s)": [1.26], "H8–Ti(s)": [2.05]}, "own_bonds_Å": {"Ti1–I2": 2.85, "Ti1–I3": 2.75, "Ti1–I4": 2.81, "Ti1–I5": 2.98, "Ti1–N6": 1.91, "N6–H7": 1.02}, "bader_charge_e": -0.86, "bader_charges_e": {"Ti1": 1.69, "I2": -0.49, "I3": -0.5, "I4": -0.49, "I5": -0.55, "N6": -1.3, "H7": 0.38, "H8": 0.42}, "work_function_eV": {"clean": 3.17, "with_it": 5.33}, "d_band_centre_of_the_bonded_atoms_when_clean_eV": 0.79, "largest_move_of_a_slab_atom_Å": 0.21, "wavenumbers_cm-1": "1382i 31 34 39 43 66 77 81 84 99 105 111 117 169 209 225 317 490 599 633 715 1113 1415 3403", "structure_Å": "Ti1 0.00 0.00 2.35; I2 -1.02 2.63 2.72; I3 0.51 0.15 5.04; I4 0.49 -2.74 2.73; I5 -2.86 -0.73 2.79; N6 1.73 0.71 1.98; H7 2.45 0.86 2.69; H8 1.57 1.82 1.14; Ti(s) -0.73 2.00 -0.03; Ti(s) 1.92 0.16 0.00; Ti(s) -2.34 -0.57 0.00; Ti(s) 0.18 -2.27 -0.02; N(s) -0.22 -0.12 0.18; N(s) 1.44 2.42 0.04"}}, "run_times": ["a search for a fragment's poses with the learned potential PET-MAD (104 atoms): 444 s on 16 vCPUs (AMD EPYC).", "a search for a step's saddles with the learned potential PET-MAD (104 atoms): 383 s on 16 vCPUs (Intel Xeon).", "rev-vdW-DF2 search for a saddle and its ends in our DFT code, with the learned potential PET-MAD choosing the steps (104 atoms): 431 s on 16 vCPUs (AMD EPYC).", "rev-vdW-DF2 relaxation of a slab in our DFT code (96 atoms): 72 s on 16 vCPUs (Intel Xeon).", "rev-vdW-DF2 single point on a slab in our DFT code, with a search for lower electronic states, 3 runs (96 to 104 atoms): 53 to 602 s each on 16 vCPUs (AMD EPYC, Intel Xeon).", "r²SCAN+rVV10 single point on a slab in our DFT code, with a search for lower electronic states, 2 runs (96 to 104 atoms): 141 to 163 s each on 16 vCPUs (AMD EPYC).", "optB88-vdW single point on a slab in our DFT code, with a search for lower electronic states, 2 runs (96 to 104 atoms): 53 to 68 s each on 16 vCPUs (AMD EPYC).", "RPBE single point on a slab in our DFT code, with a search for lower electronic states, 2 runs (96 to 104 atoms): 115 to 125 s each on 16 vCPUs (Intel Xeon).", "searches for saddles and their ends with a learned potential, and not DFT (104 atoms): 19 s on one shared H100.", "rev-vdW-DF2 force constants of an adsorbate by finite differences in our DFT code, 2 runs (104 atoms): 329 to 419 s each on 16 vCPUs (AMD EPYC)."]}